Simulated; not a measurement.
{"formula": "Na3BiO(OH)4·2H2O", "space_group": "P-1", "property": "band gap under pressure", "method": {"name": "r²SCAN+rVV10, from cells of slightly less and more volume with the shape and atoms relaxed, at 0 K", "program": "dft", "known_error": "In our tests of r²SCAN on nine mostly stiff crystals without moments, the gap's dE/d ln V was on average 1.0 eV from the measured one and its dE/dP 7 meV per GPa, though a soft crystal's error per GPa can be many times that."}, "notes": ["Its molecules, chains or layers are only weakly bound to one another, so the modulus, and any slope per GPa, is rough.", "The slopes leave out spin–orbit coupling, which can change them.", "The remaining notes are on the crystal's structure and ground state.", "Without spin–orbit coupling, a wide gap in r²SCAN+rVV10 of an oxide of Bi is typically within about 10% of the measured edge of absorption.", "With spin–orbit coupling a gap in r²SCAN+rVV10 is usually too narrow, so it needn't be nearer the real one than the gap without."], "values": {"gap_slope_with_pressure_meV_per_GPa": 59.8, "gap_slope_with_log_volume_eV": -1.95, "least_direct_gap_slope_with_log_volume_eV": -2.03, "hydrostatic_bulk_modulus_GPa": 32.6}, "structure": {"cell": {"a": 6.748, "b": 7.412, "c": 8.024, "alpha": 89.28, "beta": 92.54, "gamma": 64.21}, "sites": [["Na", "2i", 0.0502, 0.1243, 0.3705], ["Na", "2i", 0.2069, 0.3846, 0.633], ["Na", "2i", 0.3075, 0.6384, 0.3584], ["Bi", "2i", 0.4643, 0.8891, 0.6796], ["O", "2i", 0.0886, 0.1228, 0.6565], ["O", "2i", 0.1297, 0.1111, 0.084], ["O", "2i", 0.1808, 0.3794, 0.3502], ["O", "2i", 0.255, 0.701, 0.0655], ["O", "2i", 0.2569, 0.3805, 0.924], ["O", "2i", 0.3305, 0.6419, 0.6597], ["O", "2i", 0.431, 0.8774, 0.4218], ["H", "2i", 0.027, 0.8236, 0.9642], ["H", "2i", 0.0491, 0.1481, 0.7712], ["H", "2i", 0.1273, 0.4127, 0.2351], ["H", "2i", 0.1825, 0.9645, 0.0751], ["H", "2i", 0.2482, 0.496, 0.9931], ["H", "2i", 0.2218, 0.2873, 0.9894], ["H", "2i", 0.3224, 0.618, 0.7776], ["H", "2i", 0.404, 0.6838, 0.0514]], "relaxed_in": "r²SCAN+rVV10", "starting_structure": "a calculated one from the Materials Project"}, "ground_state": {"method": "r²SCAN+rVV10", "program": "dft", "energy_above_hull_meV_per_atom": 0, "band_gap_eV": 4.57, "band_gap_with_spin_orbit_eV": 4.24, "magnetic_order": "none"}, "notes_on_the_results": {"notes": ["With 2% less and more volume (steps of 0.02 in ln V), and the shape and atoms relaxed, the pressure changes by +0.70 and −0.61 GPa, which is a bulk modulus of 32.6 GPa. Each 1% of volume changes a by 0.24%, b by 0.20% and c by 0.54%, and the angles too.", "The r²SCAN+rVV10 gap changes by +39 meV when squeezed and by −39 meV when stretched, so dE/d ln V is −1.95 eV and dE/dP is 59.8 meV per GPa.", "The least direct gap changes by +41 meV when squeezed and by −40 meV when stretched, so its dE/d ln V is −2.03 eV and its dE/dP is 62.4 meV per GPa."]}, "run_times": {"this_property": ["r²SCAN+rVV10 relaxation in a fixed cell, 9 runs (38 atoms, 120 k-points): from 27 s (1 step) to 65 s (7 steps) on 16 vCPUs (AMD EPYC), summing to 7.7 min.", "r²SCAN+rVV10 single point with band energies, 3 runs (38 atoms, 36 k-points, bands at 80 k-points): 13 to 17 s each on 16 vCPUs (AMD EPYC), summing to 47 s.", "Together these used 2.3 vCPU-hours."]}}